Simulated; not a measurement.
{"formula": "BaTiO3", "space_group": "P-3m1", "property": "band gap", "method": {"name": "HSE06, without phonons or spin–orbit coupling, but for the values that name the coupling", "program": "dft", "known_error": "In our tests on 25 oxides of early transition metals to which it gave 2 to 4 eV, HSE06 missed the measured gap, mostly an edge of absorption, by 0.4 eV on average, and was usually too wide."}, "notes": ["The remaining notes are on the crystal's structure and ground state.", "The crystal lies 35 meV per atom above another structure of this formula, a measured one (COD 9016624) in space group R3m."], "values": {"band_gap_eV": 3.21, "gap_type": "direct", "valence_top_at": "Γ", "conduction_bottom_at": "Γ", "least_direct_gap_eV": 3.21, "band_gap_with_spin_orbit_eV": 3.2}, "measured": ["Measured on BaTiO3 (P4mm): band gap 3.25 eV.", "Measured on BaTiO3 (perovskite, P4mm): band gap 3.3 eV (approximate).", "Measured on BaTiO3 (P4mm): band gap 3.1 eV (single crystal).", "Measured on BaTiO3 (P4mm): smallest direct gap 3.05 eV (298 K, optical absorption).", "Measured on BaTiO3 (tetragonal, P4mm): smallest direct gap 3.13 eV (single crystal, 298 K, from k^2 extrapolation, optical absorption edge)."], "structure": {"cell": {"a": 5.717, "c": 11.769}, "sites": [["Ba", "1a", 0, 0, 0], ["Ba", "2d", "1/3", "2/3", 0.2137], ["Ba", "2d", "1/3", "2/3", 0.5915], ["Ti", "1b", 0, 0, 0.5], ["Ti", "2c", 0, 0, 0.2771], ["Ti", "2d", "1/3", "2/3", 0.9069], ["O", "3e", 0.5, 0, 0], ["O", "6i", 0.1508, 0.8492, 0.3933], ["O", "6i", 0.168, 0.832, 0.807]], "relaxed_in": "r²SCAN", "starting_structure": "a calculated one from the Alexandria database"}, "ground_state": {"method": "r²SCAN", "program": "dft", "energy_above_hull_meV_per_atom": 35, "band_gap_eV": 2.13, "magnetic_order": "none"}, "notes_on_the_results": {"notes": ["The valence bands are as high at A, to within 0.01 eV.", "The gap with spin–orbit coupling is HSE06's, less the 0.01 eV that the coupling takes from the gap in r²SCAN on this structure."]}, "run_times": {"this_property": ["HSE06 single point with band energies (25 atoms, 36 k-points, bands at 3 k-points): 39 s on 16 vCPUs (AMD EPYC).", "r²SCAN+SOC single point with band energies (25 atoms, 36 k-points, with a search for the band edges over many further k-points): 20 s on 16 vCPUs (AMD EPYC).", "Together these used 16 vCPU-minutes.", "Of these, the runs added for a study of the band edges with spin–orbit coupling (methods run: r²SCAN+SOC) used 5.3 vCPU-minutes.", "A calculation may also rest on runs that weren't added for it."]}}